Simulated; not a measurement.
{"formula": "Pb(OH)Cl", "space_group": "C2/m", "property": "point defect", "of": {"defect": "C on O's site"}, "method": {"name": "HSE06 supercell at one k-point, with the atoms held where r²SCAN+rVV10 left them after a search in PBEsol, and corrected for its size", "program": "VASP 6.6.1, with our DFT code for the band gap and the permittivities, and pydefect 0.10.1 for the correction"}, "notes": ["Charges from +4 to −4 were calculated, in a supercell of 64 atoms whose images lie 10.8 Å apart. There, at one mean-value k-point, away from Γ, VASP relaxed 33 defect structures with PBEsol, and then, with r²SCAN+rVV10, the best at each charge that the defect held. A relaxation stops, often at its first step in the second functional, once it is predicted to gain under 4 meV more in the first or 8 meV in the second, and that gain is counted. One that runs out of steps may have up to 50 meV left. The size correction (after Kumagai and Oba) uses a static permittivity of 15 to 27 by axis.", "Only the nearest neighbours are listed, so longer bonds may be left out.", "The remaining notes are on the crystal's structure and ground state.", "The gap in r²SCAN+rVV10 is typically 20 to 30% too narrow, by our tests.", "With spin–orbit coupling a gap in r²SCAN+rVV10 is usually too narrow, so it needn't be nearer the real one than the gap without."], "caution": "Some of these results are doubtful; see the notes after them.", "values": {"host_band_gap_eV": 3.78, "stable_charges": [4, 3, 2, 1, 0, -2], "further_charges_may_be_stable": true, "transition_levels": [{"charges": "+4/+3", "above_valence_band_eV": 1.1, "below_conduction_band_eV": 2.69}, {"charges": "+3/+2", "above_valence_band_eV": 1.26, "below_conduction_band_eV": 2.52}, {"charges": "+2/+1", "above_valence_band_eV": 1.65, "below_conduction_band_eV": 2.13}, {"charges": "+1/0", "above_valence_band_eV": 2.17, "below_conduction_band_eV": 1.61}, {"charges": "0/-2", "above_valence_band_eV": 2.49, "below_conduction_band_eV": 1.29}]}, "structure": {"cell": {"a": 10.811, "b": 3.996, "c": 7.202, "beta": 117.46}, "sites": [["Pb", "4i", 0.1716, 0, 0.2379], ["O", "4i", 0.2002, 0, 0.5875], ["H", "4i", 0.1177, 0, 0.6078], ["Cl", "4i", 0.4334, 0, 0.1928]], "relaxed_in": "r²SCAN+rVV10", "starting_structure": "a measured one from the Crystallography Open Database"}, "ground_state": {"method": "r²SCAN+rVV10", "program": "our DFT code", "energy_above_hull_meV_per_atom": 0, "magnetic_order": "none"}, "repeats": [{"of": "the study of a defect in HSE06", "report": ["Our DFT code repeated one HSE06 run for each charge that counts, on the structure that was picked from VASP's runs, with its own PAW files. Counting from the valence-band top, it has (+4/+2) at 1.18 eV; (+2/+1) at 1.68 eV; (+1/0) at 2.18 eV; (0/−2) at 2.49 eV, where VASP has (+4/+3) at 1.10 eV; (+3/+2) at 1.26 eV; (+2/+1) at 1.65 eV; (+1/0) at 2.17 eV; (0/−2) at 2.49 eV. VASP's values are in brackets. The gap, the step from the supercell's k-point to the true valence-band top and the permittivity weren't repeated. Our DFT code's orbitals weren't examined, so VASP's runs decide which states count."], "run_times": {"this_calculation": ["Our DFT code, HSE06 single point, 8 runs (64 atoms, 1 k-point): from 25 s to 3.7 min (spin-polarised, charged cell) on 16 vCPUs, summing to 12 min.", "pydefect, finite-size charge corrections, 6 runs: 2 s each on 4 vCPUs (Intel Xeon), summing to 12 s.", "Our DFT code, r²SCAN+rVV10 single point with band energies (8 atoms, 144 k-points, bands at 26 k-points): 9 s on 4 vCPUs (Intel Xeon).", "Together these used 3.2 vCPU-hours."]}}], "notes_on_the_results": {"notes": ["VASP then ran HSE06 on seven of the defect's structures and on the perfect cell, with the atoms held. Those are the states that were stable in r²SCAN or might become so, and the hybrid hasn't tested any other charge. The valence-band top is the perfect cell's highest level, moved by r²SCAN's step from its k-point to the true top, and the gap of 3.8 eV is HSE06's by our DFT code. These values leave out spin–orbit coupling, which narrows the ground state's gap by 0.29 eV.", "As the Fermi level rises through the gap, the defect's charge goes from +4 to +3, then +2, then +1, then 0, then −2. (+4/+3) lies 1.10 eV above the valence-band top and 2.69 eV below the conduction-band bottom. (+3/+2) lies 1.26 eV above the valence-band top and 2.52 eV below the conduction-band bottom. (+2/+1) lies 1.65 eV above the valence-band top and 2.13 eV below the conduction-band bottom. (+1/0) lies 2.17 eV above the valence-band top and 1.61 eV below the conduction-band bottom. (0/−2) lies 2.49 eV above the valence-band top and 1.29 eV below the conduction-band bottom. It takes more than one electron at once, but there the charge −1 lies 0.05 eV higher, so near that a negative U isn't shown.", "Counting from the valence-band top, the study from r²SCAN+rVV10's energies, in the same gap, has (+4/+3) at 1.05 eV; (+3/+2) at 1.07 eV; (+2/+1) at 1.46 eV; (+1/0) at 2.13 eV; (0/−1) at 2.21 eV; (−1/−2) at 2.49 eV.", "At a charge of −2, it has 1 H at 1.09 Å, where O had 1 H at 0.97 Å. At a charge of 0, it has 1 H at 1.10 Å, where O had 1 H at 0.97 Å, and lies 0.8 Å off the site, and one H atom has moved 1.4 Å off its site. At a charge of +1, with one unpaired electron and 51% of the atoms' spin on one C, it has 1 H at 1.10 Å, where O had 1 H at 0.97 Å, and lies 0.6 Å off the site, and one H atom has moved 1.6 Å towards the defect's site. At a charge of +2, it has 1 H at 1.10 Å and 1 O at 1.30 Å, where O had 1 H at 0.97 Å, and lies 1.6 Å off the site, and one H atom has moved 1.7 Å off its site. At a charge of +3, with one unpaired electron and 50% of the atoms' spin on one C, it has 1 H at 1.10 Å, where O had 1 H at 0.97 Å, and lies 1.7 Å off the site, and 2 H atoms have moved 0.9 to 1.1 Å off their sites.", "At a charge of +4, HSE06 leaves a force of 1.0 eV/Å, net of any in the perfect cell, on an atom, so that state might gain up to some tenths of an eV by relaxing.", "At a charge of +4 at least one starting structure didn't settle, or rearranged the whole cell, and is left out.", "The charge +3 is stable by only 0.08 eV, which is within this method's error, so it may not be stable at all. In such a compound of Pb, HSE06's gap may be too wide as well as too narrow, and the levels' depths err with it."], "on_the_method": {"known_error": "Only two deep acceptors' levels were checked, which were 0.06 and 0.13 eV deeper than measured."}}, "run_times": {"this_property": ["Our DFT code, r²SCAN single point, 2 runs (8 atoms): 6 s (72 k-points) and 9 s (288 k-points) on 4 vCPUs (AMD EPYC).", "Our DFT code, r²SCAN single point with band energies, 3 runs (8 atoms, 72 k-points): from 7 s (bands at 29 k-points) to 11 s (bands at 150 k-points) on 4 vCPUs (AMD EPYC), summing to 25 s.", "Our DFT code, HSE06 single point with band energies (8 atoms, 36 k-points, bands at 2 k-points): 16 s on 16 vCPUs (AMD EPYC).", "Our DFT code, r²SCAN single point with band energies (8 atoms, 144 k-points, bands at 4 k-points): 9 s on 4 vCPUs (AMD EPYC).", "Our DFT code, r²SCAN DFPT Γ-point phonons, permittivity and Born charges with their ground state (8 atoms, 72 k-points, further k-points of its own for the field's response): 15 s on 16 vCPUs (AMD EPYC).", "Our DFT code, r²SCAN DFPT Γ-point phonons with their ground state (8 atoms, 288 k-points): 18 s on 16 vCPUs (AMD EPYC).", "pydefect, finite-size charge corrections, 42 runs: 2 to 3 s each on 4 vCPUs, summing to 1.8 min.", "Its runs, timed or not, include those on the perfect crystal, and the semilocal search for the defect's structures."]}}